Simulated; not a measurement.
{"formula": "MgRh2Ge2", "space_group": "I4/mmm", "property": "optical response and colour of a metal", "method": {"name": "r²SCAN", "program": "dft", "known_error": "In our tests on 21 metals, its reflectance near 633 nm missed the measured one by 4 percentage points in the median, but by 19 to 28 in copper, TiN and AuAl₂, and in an earlier test by 38 in VN."}, "notes": ["The spectrum is that of independent particles, without local fields or spin–orbit coupling. The free electrons' damping isn't calculated, but taken as 0.1 eV. The transitions between bands are smeared by 0.1 eV, and their lifetimes, which would smooth peaks and dips, are left out.", "A reflectance is a flat surface's at normal incidence, and the colour is that of its mirror reflection in daylight. They and ε are means over polarisations. The film is free-standing and has that mean ε, and the sunlight is AM1.5G. The sphere is far smaller than the wavelength, and a value for a range is a mean over photon energy.", "The lowest plasmon is taken as the first energy at which ε₁ rises through zero with an ε₂ under 2, or under 5 if that zero is sharp. The strongest peak of energy loss can lie far higher. Over 8 eV ε₁ often grazes zero, so the plasmon can be many eV wide, and another zero could have counted. Its energy hasn't been tested against measurement."], "values": {"unscreened_plasma_energy_of_free_electrons_eV": 4.73, "least_unscreened_plasma_energy_over_polarisations_eV": 4.26, "polarisation_of_plasmon_and_onset": "along c", "lowest_plasmon_eV": 15.57, "interband_onset_eV": null, "reflectance_percent": {"450 nm": 44, "550 nm": 53, "633 nm": 56, "650 nm": 56}, "permittivity_at_633_nm": {"ε1": 6.6, "ε2": 22}, "interband_ε2": {"0.5 eV": 27, "0.75 eV": 32, "1 eV": 21, "1.25 eV": 13, "1.5 eV": 16, "2 eV": 23, "3 eV": 11, "5 eV": 8.2}, "colour_CIELAB": {"L*": 78, "a*": -2, "b*": 8, "C*": 8}, "sunlight_absorbed_by_an_opaque_piece_percent": 45, "daylight_through_a_10_nm_film_percent": 23, "width_of_hyperbolic_range_eV": 0.0, "absorption_of_a_small_sphere_in_water_um2_per_um3": {"400 to 700 nm": 17, "700 to 1350 nm": 6.4}, "mean_interband_ε2_from_800_to_2500_nm": 21}, "structure": {"cell": {"a": 4.106, "c": 10.006}, "sites": [["Mg", "2a", 0, 0, 0], ["Rh", "4d", 0, 0.5, 0.25], ["Ge", "4e", 0, 0, 0.3783]], "relaxed_in": "r²SCAN", "starting_structure": "a calculated one from the Open Quantum Materials Database"}, "ground_state": {"method": "r²SCAN", "program": "dft", "energy_above_hull_meV_per_atom": 76, "magnetic_order": "none"}, "notes_on_the_results": {"notes": ["The free electrons' plasma energy is 4.73 eV (4.3 across c and 5.5 along c). The plasmon is given for light polarised along c, where the crystal conducts best. That polarisation's ε₁ first rises through zero at 2.30 eV, but with an ε₂ of 10 that is too damped to count as a plasmon. The lowest zero that is sharp, or has little loss, is the plasmon at 15.57 eV.", "Up to 8 eV, the mean ε₂ of the transitions between bands has local peaks of 32 at 0.8 eV and 23 at 2.1 eV. For light polarised along c, the ε₂ of the transitions between bands is already over 1 at 0.3 eV, the lowest energy that is looked at, so no onset is given. A clear window, in which it stays under 1 just above the plasmon, is looked for only where the plasmon lies under 5 eV.", "At 633 nm, by axis, ε is 13 + 28i across c and −7.0 + 11i along c. Depending on the polarisation, it reflects 54% across c and 60% along c, a contrast of 6 points.", "The absorption of a small sphere of it in water has no strong, clear peak between 0.5 and 5 eV, but rises to 63 μm² per μm³ by 5 eV. The sphere's plasmon needs ε₁ near −3.5 and a small ε₂.", "From 3.69 eV to 4.81 eV, ε₁ is negative for one polarisation and positive for another, and that is the widest of several such stretches. But to count as hyperbolic it has to be larger in size than ε₂ in both, and no such range is 0.05 eV wide. Within that stretch it comes nearest at 4.08 eV, where ε is −1.8 + 9.8i across c and 1.3 + 10i along c."]}, "run_times": {"this_property": ["r²SCAN single point with independent-particle optics (5 atoms, 864 k-points, 73 bands, k·p interpolation between the k-points): 64 s on 4 vCPUs (Intel Xeon)."]}}